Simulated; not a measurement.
{"formula": "CaB3O3(OH)5·4H2O", "space_group": "P2_1/c", "property": "relaxed structure and ground state", "method": {"name": "r²SCAN+rVV10", "program": "dft", "in_general": "The crystal is relaxed with density functional theory in a plane-wave PAW code, using r²SCAN+rVV10, with spin. That is r²SCAN, a meta-GGA functional, with the nonlocal rVV10 term for dispersion forces. DFT starts from a learned potential's guess (PET-MAD or PET-OMat) where that lies near the starting structure, and from the starting structure too where the guess goes far. A few collinear magnetic orders are tried wherever a moment survives, and the relaxation keeps the starting symmetry unless such an order lowers it. All this is at 0 K, for perfectly ordered crystals, without zero-point energy, spin–orbit coupling or a Hubbard U."}, "values": {"volume_Å3_per_atom": 8.09, "density_g_per_cm3": 1.96, "formation_energy_eV_per_atom": -1.666, "cohesive_energy_eV_per_atom": 4.62, "band_gap_eV": 5.62, "least_direct_gap_eV": 5.62, "magnetic_order": "none"}, "structure": {"cell": {"a": 8.249, "b": 11.903, "c": 10.501, "beta": 114.46}, "sites": [["Ca", "4e", 0.1527, 0.1334, 0.0312], ["H", "4e", 0.0235, 0.7069, 0.7891], ["H", "4e", 0.1948, 0.7372, 0.0205], ["H", "4e", 0.2319, -0.0271, 0.4529], ["H", "4e", 0.1649, 0.1167, 0.5834], ["H", "4e", 0.2995, 0.093, 0.3222], ["H", "4e", 0.3373, 0.5976, 0.6446], ["H", "4e", 0.3389, 0.6092, 0.8329], ["H", "4e", 0.3519, 0.1611, 0.5986], ["H", "4e", 0.3903, 0.0935, 0.8917], ["H", "4e", 0.356, 0.7365, 0.8092], ["H", "4e", 0.3537, 0.221, 0.3343], ["H", "4e", 0.433, 0.6202, 0.1697], ["H", "4e", 0.4899, 0.6463, 0.4709], ["B", "4e", 0.0208, 0.5364, 0.7595], ["B", "4e", 0.1801, 0.6026, 0.4326], ["B", "4e", 0.2227, 0.5696, 0.2118], ["O", "4e", -0.008, 0.6533, 0.7126], ["O", "4e", 0.0248, 0.5309, 0.3665], ["O", "4e", 0.0903, 0.0071, 0.6651], ["O", "4e", 0.1102, 0.711, 0.4556], ["O", "4e", 0.21, 0.5172, 0.855], ["O", "4e", 0.2233, 0.1745, 0.5513], ["O", "4e", 0.2766, 0.6206, 0.3399], ["O", "4e", 0.3072, 0.5944, 0.1256], ["O", "4e", 0.302, 0.549, 0.5624], ["O", "4e", 0.3508, 0.1524, 0.2819], ["O", "4e", 0.3931, 0.1564, 0.9507], ["O", "4e", 0.4128, 0.6649, 0.8087]], "relaxed_in": "r²SCAN+rVV10", "starting_structure": "one from the Crystallography Open Database (Clark, Acta Crystallographica, 1959, doi:10.1107/S0365110X59000457), to which we added H by geometry", "before_relaxation": {"space_group": "P2_1/c", "cell": {"a": 8.405, "b": 12.06, "c": 10.63, "beta": 114}, "sites": [["Ca", "4e", 0.16, 0.129, 0.022], ["H", "4e", 0.0565, 0.7186, 0.7778], ["H", "4e", 0.154, 0.7328, 0.0218], ["H", "4e", 0.2016, 0.0012, 0.4505], ["H", "4e", 0.2063, 0.1214, 0.6147], ["H", "4e", 0.2621, 0.113, 0.2819], ["H", "4e", 0.3215, 0.5918, 0.6401], ["H", "4e", 0.3351, 0.6268, 0.8426], ["H", "4e", 0.3404, 0.1774, 0.5594], ["H", "4e", 0.3449, 0.0835, 0.882], ["H", "4e", 0.3817, 0.7485, 0.8033], ["H", "4e", 0.3879, 0.2204, 0.3163], ["H", "4e", 0.4121, 0.5927, 0.134], ["H", "4e", 0.4874, 0.6446, 0.5036], ["B", "4e", 0.024, 0.533, 0.768], ["B", "4e", 0.165, 0.608, 0.427], ["B", "4e", 0.211, 0.578, 0.206], ["O", "4e", 0.01, 0.652, 0.72], ["O", "4e", 0.018, 0.532, 0.361], ["O", "4e", 0.081, 0.01, 0.664], ["O", "4e", 0.088, 0.708, 0.457], ["O", "4e", 0.213, 0.514, 0.863], ["O", "4e", 0.216, 0.166, 0.54], ["O", "4e", 0.248, 0.631, 0.326], ["O", "4e", 0.29, 0.601, 0.123], ["O", "4e", 0.296, 0.56, 0.548], ["O", "4e", 0.356, 0.15, 0.264], ["O", "4e", 0.385, 0.149, 0.943], ["O", "4e", 0.414, 0.669, 0.812]]}}, "notes_on_the_results": {"notes": ["Relaxed CaB₃O₃(OH)₅·4H₂O: space group P2_1/c, 116 atoms in the primitive cell, 8.09 Å³ per atom, 1.96 g/cm³", "Neighbours: Ca has 8 O at 2.35 to 2.53 Å. H1, H3, H4, H6, H8, H10, H11 and H13 have 1 O at 0.97 to 0.98 Å, and face 1 O at 1.75 to 1.90 Å (O–H···O 159 to 175°). H2 has 1 O at 0.97 Å, and faces 1 O at 2.03 Å (O–H···O 162°). H5, H7 and H12 have 1 O at 0.99 to 1.00 Å, and face 1 O at 1.61 to 1.68 Å (O–H···O 167 to 174°). H9 has 1 O at 0.97 Å, and faces 1 O at 2.69 Å (O–H···O 141°). B1 and B2 have 4 O at 1.45 to 1.51 Å. B3 has 3 O (1 at 1.35, 1 at 1.37 and 1 at 1.38 Å). O1, O4 and O9 have 1 H at 0.97 to 0.98 Å, 1 B at 1.46 to 1.47 Å and 1 Ca at 2.35 to 2.45 Å. O2 has 2 B at 1.45 and 1.46 Å (127° apart) and 2 Ca at 2.47 and 2.53 Å. O3 and O7 have 2 B at 1.35 to 1.51 Å (122 to 123° apart). O5 and O8 have 1 H at 0.97 to 0.99 Å and 1 B at 1.38 to 1.48 Å. O6, O10 and O11 have 2 H at 0.97 to 1.00 Å (101 to 107° apart) and 1 Ca at 2.35 to 2.47 Å. O12 has 2 H at 0.97 and 1.00 Å (103° apart). The shortest Ca–Ca distance is 3.94 Å.", "The strongest bonds, judged by their lengths, form separate Ca₂H₂₂B₆O₂₂ and H₂O groups, and the shortest contact between those is H–O at 1.61 Å. Between atoms other than H it is O–O at 2.61 Å.", "DFT ends in this structure from the starting structure. From a learned potential's guess it ends instead in another form, with space group P2_1/c and 8.04 Å³ per atom, which is 3 meV per atom lower.", "Written out, that form is {\"group\": \"P2_1/c\", \"cell\": {\"a\": 8.175, \"b\": 11.967, \"c\": 10.477, \"beta\": 114.45}, \"sites\": [[\"Ca\", \"4e\", 0.1649, 0.1291, 0.0345], [\"H\", \"4e\", 0.0292, 0.7079, 0.7845], [\"H\", \"4e\", 0.1796, 0.7353, 0.0161], [\"H\", \"4e\", 0.2328, -0.0293, 0.4528], [\"H\", \"4e\", 0.1668, 0.1215, 0.5764], [\"H\", \"4e\", 0.3054, 0.0923, 0.3258], [\"H\", \"4e\", 0.3278, 0.6056, 0.642], [\"H\", \"4e\", 0.3406, 0.6135, 0.8348], [\"H\", \"4e\", 0.3582, 0.1645, 0.5958], [\"H\", \"4e\", 0.2852, 0.1177, 0.8254], [\"H\", \"4e\", 0.3631, 0.7419, 0.8201], [\"H\", \"4e\", 0.361, 0.2202, 0.3341], [\"H\", \"4e\", 0.4245, 0.6208, 0.1633], [\"H\", \"4e\", 0.5142, 0.6062, 0.5655], [\"B\", \"4e\", 0.0237, 0.5379, 0.7575], [\"B\", \"4e\", 0.1754, 0.6077, 0.4267], [\"B\", \"4e\", 0.2167, 0.57, 0.2086], [\"O\", \"4e\", -0.001, 0.6538, 0.7088], [\"O\", \"4e\", 0.0243, 0.5301, 0.3684], [\"O\", \"4e\", 0.0942, 0.0144, 0.6694], [\"O\", \"4e\", 0.0971, 0.7123, 0.4502], [\"O\", \"4e\", 0.2119, 0.5165, 0.8551], [\"O\", \"4e\", 0.2282, 0.179, 0.5471], [\"O\", \"4e\", 0.263, 0.6275, 0.3304], [\"O\", \"4e\", 0.2981, 0.5939, 0.1193], [\"O\", \"4e\", 0.3106, 0.5604, 0.5593], [\"O\", \"4e\", 0.3585, 0.15, 0.2846], [\"O\", \"4e\", 0.3716, 0.1459, 0.9148], [\"O\", \"4e\", 0.4133, 0.6695, 0.8108]]}", "Neighbours in that form: Ca has 8 O at 2.35 to 2.52 Å. H1, H3, H4, H6, H10 and H11 have 1 O at 0.97 to 0.98 Å, and face 1 O at 1.78 to 1.85 Å (O–H···O 161 to 178°). H2 and H9 have 1 O at 0.97 Å, and face 1 O at 2.03 to 2.13 Å (O–H···O 162 to 164°). H5, H7, H8, H12 and H13 have 1 O at 0.99 to 1.00 Å, and face 1 O at 1.60 to 1.73 Å (O–H···O 165 to 173°). B1 and B2 have 4 O at 1.46 to 1.49 Å. B3 has 3 O (2 at 1.36 and 1 at 1.38 Å). O1, O4 and O9 have 1 H at 0.97 to 0.98 Å, 1 B at 1.46 to 1.48 Å and 1 Ca at 2.36 to 2.52 Å. O2 has 2 B at 1.46 Å (127° apart) and 2 Ca at 2.48 and 2.51 Å. O3 and O7 have 2 B at 1.36 to 1.49 Å (122 to 123° apart). O5 and O8 have 1 H at 0.98 to 0.99 Å and 1 B at 1.38 to 1.47 Å. O6, O10 and O11 have 2 H at 0.97 to 1.00 Å (106 to 107° apart) and 1 Ca at 2.35 to 2.49 Å. O12 has 2 H at 0.98 and 1.00 Å (105° apart). The shortest Ca–Ca distance is 3.97 Å.", "In that form the strongest bonds, judged by their lengths, form separate Ca₂H₂₂B₆O₂₂ and H₂O groups, and the shortest contact between those is H–O at 1.64 Å. Between atoms other than H it is O–O at 2.63 Å.", "What follows is of the first structure, and not of that form.", "Formation energy: −1.666 eV per atom, from fcc Ca (space group Fm-3m), H₂ molecules, α-rhombohedral B (space group R-3m) and O₂ molecules.", "Magnetism: no moments survive from a start with parallel spins.", "Band gap (r²SCAN+rVV10): 5.62 eV, direct, at Γ."]}, "run_times": {"this_calculation": ["The learned potential PET-MAD, first guess at the structure, which DFT may not use (116 atoms): 77 s on 4 vCPUs (AMD EPYC).", "r²SCAN+rVV10 single point, 2 runs (116 atoms, 12 k-points, spin-polarised): 20 to 43 s each on 16 vCPUs.", "r²SCAN+rVV10 relaxation, 6 runs (116 atoms): from 19 s (6 k-points, 9 steps) to 72 s (48 k-points, 2 steps) on 16 vCPUs, summing to 4.0 min.", "r²SCAN+rVV10 single point with band energies, 2 runs (116 atoms, 12 k-points): 23 s (bands at 11 k-points) and 1.8 min (bands at 55 k-points) on 16 vCPUs (Intel Xeon).", "Together these used 2.0 vCPU-hours."]}}